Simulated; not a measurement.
{"formula": "FeNi3Al", "space_group": "C2/m", "property": "plasma frequency and Fermi velocity", "method": {"name": "r²SCAN", "program": "The DFT code and BoltzTraP2 26.3.1", "known_error": "In our tests on 28 metals, its plasma frequencies missed the measured ones by 13% in the median and were mostly too high, most of all in the magnets Fe and FeSn, at 1.7 and 2.6 times the measured."}, "notes": ["BoltzTraP2 interpolated the bands from 10704 irreducible k-points. The sums over the Fermi surface are at 300 K, without spin–orbit coupling. The plasma frequency is Drude's, unscreened. All electrons are taken to have one mean free path λ, which isn't calculated. Correlations that make electrons heavier are left out.", "These are the figures of the magnetic order that is given, and can change much with that order.", "The remaining notes are on the crystal's structure and ground state.", "r²SCAN puts the magnetic metals Cr, Fe and Co too low in energy beside many of their compounds, so one that has been made can seem unstable, most of all where that element is among its competing phases.", "r²SCAN can give a metal moments that are too large, or that the real one lacks, and can choose the wrong order."], "structure": {"cell": {"a": 13.257, "b": 3.411, "c": 5.116, "beta": 103}, "sites": [["Fe", "4i", 0.1999, 0, 0.3352], ["Ni", "4i", 0.0005, 0, 0.2479], ["Ni", "4i", 0.2028, 0, 0.8514], ["Ni", "4i", 0.4016, 0, 0.9443], ["Al", "4i", 0.3991, 0, 0.4364]], "relaxed_in": "r²SCAN", "starting_structure": "a calculated one from the Alexandria database"}, "values": {"plasma_frequency_eV": 4.48, "rms_fermi_velocity_1e5_m_per_s": 3.29, "resistivity_times_mean_free_path_1e-16_ohm_m2": 11.2, "lowest_plasma_frequency_eV": 3.96, "highest_plasma_frequency_eV": 4.8, "resistivity_times_mean_free_path_along_best_axis_1e-16_ohm_m2": 8.95, "resistivity_times_mean_free_path_along_worst_axis_1e-16_ohm_m2": 15.9, "spin_polarisation_of_current_percent": 71}, "ground_state": {"method": "r²SCAN", "program": "dft", "energy_above_hull_meV_per_atom": 112, "magnetic_order": "ferromagnetic"}, "notes_on_the_results": {"notes": ["The plasma frequency is 4.80 eV along b, 4.64 at 4° from the normal to the bc plane and 3.96 at 4° from c, with a root mean square of 4.48.", "The resistivity times λ is 8.95 × 10⁻¹⁶ Ω m² along b, 10.8 at 4° from the normal to the bc plane and 15.9 at 4° from c, with a harmonic mean of 11.2.", "The mean plasma frequency is 4.14 eV for the majority spin and 1.71 eV for the minority spin, which add in squares. In these sums the two spins have 0.18 and 0.62 states per eV and atom, with root-mean-square velocities of 6.49 and 1.42 × 10⁵ m/s. With one relaxation time, the current's spin polarisation is 71%, in favour of the majority spin."]}, "run_times": {"this_property": ["r²SCAN single point with band energies, 44 runs (10 atoms, 864 k-points, spin-polarised): from 18 s to 51 s (both of those: bands at 446 k-points) on 16 vCPUs, summing to 22 min.", "BoltzTraP2, band interpolation and Boltzmann transport, 3 runs (10 atoms, 15 bands): from 17 s (184 irreducible k-points) to 29 s (1,412 irreducible k-points) on 4 vCPUs (Intel Xeon), summing to 65 s.", "BoltzTraP2, band interpolation and Boltzmann transport, 2 runs (10 atoms, 15 bands): 2.1 min (3,946 irreducible k-points) and 6.6 min (10,704 irreducible k-points) on 32 vCPUs (AMD EPYC).", "Together these used 11 vCPU-hours."]}}